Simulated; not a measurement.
{"formula": "YZrGa4", "space_group": "I-4m2", "property": "Bader charges", "method": {"name": "r²SCAN, with Bader's analysis of the density", "program": "our DFT code", "known_error": "In our tests on over 100 crystals, our DFT code's and VASP's mean charges of an element differed by 0.01 e in the median, and by about 0.3 e at most, in perchlorates, where our DFT code's match a calculation with all the electrons."}, "notes": ["Sites are numbered by element in the order of the structure's list, and are given only where an element's atoms differ by 0.05 e or more.", "A Bader charge is not an oxidation state: in a salt it's usually smaller, and in an alloy it also counts how the atoms share the space.", "Our own script averages the atoms' charges, and gives any maximum of the density on a bond between two like atoms of a non-metal or metalloid to those atoms.", "Electrons between the atoms, as in an electride, count as an atom's unless the density has a maximum there."], "structure": {"cell": {"a": 4.022, "c": 14.345}, "sites": [["Y", "2a", 0, 0, 0], ["Zr", "2c", 0, 0.5, 0.25], ["Ga", "4e", 0, 0, 0.4159], ["Ga", "4f", 0, 0.5, 0.6692]], "relaxed_in": "r²SCAN", "starting_structure": "a calculated one from the Alexandria database"}, "values": {"mean_charges_e": {"Y": 1.63, "Zr": 1.45, "Ga": -0.77}, "charges_of_unlike_sites_e": {"Ga1": -0.8, "Ga2": -0.73}, "mean_basin_volumes_Å3": {"Y": 16.2, "Zr": 17.3, "Ga": 20.6}}, "ground_state": {"method": "r²SCAN", "program": "our DFT code", "energy_above_hull_meV_per_atom": 70, "magnetic_order": "none"}, "run_times": {"this_property": ["Our DFT code, r²SCAN single point with Bader charges (6 atoms, 800 k-points): 41 s on 4 vCPUs (Intel Xeon)."]}}